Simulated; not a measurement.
{"formula": "ScRh3P2", "space_group": "C2/m", "property": "Bader charges", "method": {"name": "r²SCAN, with Bader's analysis of the density", "program": "our DFT code", "known_error": "In our tests on over 100 crystals, our DFT code's and VASP's mean charges of an element differed by 0.01 e in the median, and by about 0.3 e at most, in perchlorates, where our DFT code's match a calculation with all the electrons."}, "notes": ["Sites are numbered by element in the order of the structure's list, and are given only where an element's atoms differ by 0.05 e or more.", "A Bader charge is not an oxidation state: in a salt it's usually smaller, and in an alloy it also counts how the atoms share the space.", "Our own script averages the atoms' charges, and gives any maximum of the density on a bond between two like atoms of a non-metal or metalloid to those atoms.", "Electrons between the atoms, as in an electride, count as an atom's unless the density has a maximum there."], "values": {"mean_charges_e": {"Sc": 1.69, "Rh": -0.34, "P": -0.34}, "charges_of_unlike_sites_e": {"Rh1": -0.31, "Rh2": -0.32, "Rh3": -0.32, "Rh4": -0.37, "Rh5": -0.36, "P1": -0.34, "P2": -0.29, "P3": -0.39}, "mean_basin_volumes_Å3": {"Sc": 10.9, "Rh": 16.0, "P": 14.6}}, "structure": {"cell": {"a": 15.561, "b": 3.78, "c": 9.429, "beta": 107.78}, "sites": [["Sc", "2a", 0, 0, 0], ["Sc", "4i", 0.1526, 0, 0.6889], ["Rh", "2d", 0, 0.5, 0.5], ["Rh", "4i", 0.0357, 0, 0.3179], ["Rh", "4i", 0.2215, 0, 0.3909], ["Rh", "4i", 0.3207, 0, 0.0495], ["Rh", "4i", 0.3793, 0, 0.8019], ["P", "4i", 0.1961, 0, 0.1314], ["P", "4i", 0.3626, 0, 0.5466], ["P", "4i", 0.456, 0, 0.2199]], "relaxed_in": "r²SCAN", "starting_structure": "a calculated one from the Alexandria database"}, "ground_state": {"method": "r²SCAN", "program": "our DFT code", "energy_above_hull_meV_per_atom": 46, "magnetic_order": "none"}, "run_times": {"this_property": ["Our DFT code, r²SCAN single point with Bader charges (18 atoms, 392 k-points): 44 s on 16 vCPUs (Intel Xeon)."]}}